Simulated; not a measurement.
{"formula": "FePt6In", "space_group": "P4/mmm", "property": "magnetic ground state among collinear orders", "method": {"name": "r²SCAN", "program": "dft", "known_error": "On metals of V to Ni other than oxides and halides in our tests, it told rightly whether a magnet has a net moment or is an antiferromagnet in 82 of 96, made strong magnets' net moments 14% too large on average, and gave moments to 13 of 22 that have no magnetic order. Its competing phases and elements may have used any of our builds. Put on one zero, their energies agreed within 0.13 meV per atom in nine of ten, but about one magnetic run in fifty ended in another state."}, "notes": ["The moments are spins alone, and a site's is that within a sphere whose radius is about 0.4 of its atom's shortest bond.", "A label such as Pt3 counts that element's sites, in the structure's order.", "The values with spin–orbit coupling rest on a further run, with no atom moved and the spins started along c. All the others leave it out.", "Plain r²SCAN's moments in the antiferromagnetic metals that we tested were about right where the measured ones are large, but 1 to 2 μB too high where those are about 2 μB or less. Plain r²SCAN also gives moments, small or large, to many metals that have no magnetic order."], "caution": "Some of these results are doubtful; see the notes after them.", "structure": {"cell": {"a": 3.945, "c": 7.928}, "sites": [["Fe", "1a", 0, 0, 0], ["Pt", "1c", 0.5, 0.5, 0], ["Pt", "1d", 0.5, 0.5, 0.5], ["Pt", "4i", 0, 0.5, 0.2385], ["In", "1b", 0, 0, 0.5]], "relaxed_in": "r²SCAN", "starting_structure": "a calculated one from the Alexandria database"}, "values": {"magnetic_order": "antiferromagnetic", "kind_of_order_is_decided_in_this_method": false, "net_moment_μB_per_formula_unit": 0.0, "site_moments_μB": {"Fe": [3.63, -3.63], "Pt3": [0.1, -0.1, 0.0]}, "with_spin_orbit": {"sizes_of_spin_moments_μB": {"Fe": 3.62}}, "without_it_on_the_same_k_points": {"sizes_of_spin_moments_μB": {"Fe": 3.63}}, "list_of_orders": [{"order": "the ground state's order (spins opposed in half of the Fe–Fe pairs at 3.95 Å and all at 7.90 Å)", "energy_meV_per_magnetic_atom": -3.1}, {"order": "parallel spins", "energy_meV_per_magnetic_atom": 0}, {"order": "spins opposed in all of the Fe–Fe pairs at 3.95 Å and all at 7.90 Å", "energy_meV_per_magnetic_atom": 2.8}, {"order": "spins opposed in half of the Fe–Fe pairs at 3.95 Å and none at 7.90 Å", "energy_meV_per_magnetic_atom": 4.8}]}, "ground_state": {"method": "r²SCAN", "program": "dft", "energy_above_hull_meV_per_atom": 0}, "notes_on_the_results": {"notes": ["By their coarse meshes of k-points, the list's energies can be several meV off.", "The magnetic order is undecided, since the lowest states are too close to rank with confidence. One of them has a net moment of 5.2 μB per formula unit, and the values are for another. Spins are opposed in half of the Fe–Fe pairs at 3.95 Å and in all at 5.58 Å. The spins form alternating (101) layers, 3.5 Å apart.", "This is the lowest state found from eight collinear starts. The list's distances and energies, per Fe, are from rougher runs with fewer k-points, on the structure relaxed from parallel spins. With the two compared states relaxed and with the full k-points, this state lies 3.3 meV per Fe below parallel spins. The list leaves out further states, from +8.0 up."]}}